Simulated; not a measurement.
{"molecule": "Cu(hfac)", "what": "How (hexafluoroacetylacetonato)copper ionises, takes up an electron and breaks into ions, in the gas", "formula": "C5HCuF6O2", "ligands": {"hfac": "hexafluoroacetylacetonato"}, "about": "Each species is calculated as one molecule in vacuum, in its lowest form found. Molecules are chosen to fill series, and some have never been made.", "series": ["The ions of M(hfac), in the gas", "The ions of CuX, in the gas", "Ions by the loss of hfac from M(hfac), in the gas", "Ions by the loss of X from CuX, in the gas"], "method": {"program": "PySCF 2.15.1, with density fitting. Our own code converges most of its orbitals, by direct minimisation, moves the atoms, and does some of its sums in a faster order.", "structures": "Relaxed in ωB97X-D3(BJ) and def2-TZVP (def2-SVP on C and H past 12 atoms), with core potentials beyond Kr, and with diffuse s and p functions for an anion. Differences of its forces gave the harmonic vibrations. Hirshfeld's charges and spins rest on spherical, spin-restricted Hartree–Fock atoms in their ground configurations, with fractional fillings.", "search": "A neutral's shapes, conformers and spins were searched with the learned potential OrbMol-v2, and then with DFT. Each ion was relaxed in its likely spins, first in def2-SVP, from the neutral's structure, from forms that the potential proposed and, with up to 8 atoms, from stretched and bent ones. It's the lowest form that any start reached, even if its bonds changed. Other isomers weren't searched for, and may lie lower.", "energies": "Differences of single points on those structures, with all electrons and scalar relativity (X2C), in x2c-TZVPPall with diffuse s, p and d functions (on H, x2c-TZVPall with a diffuse s). Each electronic state is the lowest found in ωB97X-D3(BJ), and the other methods start from it. Open shells are unrestricted, and so is a singlet where that was found to lower it. The main method is ωB97M-V, whose VV10 term is added after convergence, and B2GP-PLYP is a double hybrid. Each species has the spin that is lowest in ωB97M-V, unless all three other functionals put another lower. PBE0, and r²SCAN more so, tend to spread a hole or an extra electron too widely, which makes such ions too stable. An anion counts only if it holds its electron, in ωB97M-V and at its own structure, since the energy of one that doesn't depends on the basis.", "shared_terms": "Every method's value includes the same spin–orbit shift, from two-component X2C with Boettger's screening, in a split-valence basis, with 30% exact and 70% non-collinear Slater exchange, whose spin part is scaled where a transition metal's spin would otherwise change. In tests that scaling itself lowered a state by up to 0.14 eV (2% of an ionisation energy), and which states had it isn't recorded. The shift can also miss much of a degenerate level's lowering, which matters most in small radicals of heavy metals. Adiabatic values and thresholds are for 0 K, with the same unscaled zero-point energies. Vertical ones have none. An affinity is positive where the anion lies below the neutral.", "neutrals_whose_search_was_refined_in_PBE0-D3(BJ)_in_dft": ["Cu(hfac)", "hfac"]}, "checks_against_measurements": ["On 24 measured vertical ionisation energies of transition metals' compounds (d⁰ and d¹⁰ halides and oxides, metallocenes and two carbonyls), ωB97M-V is off by a mean of 0.22 eV (2.3%), which passes the limit of 5% that was set beforehand, as do its trends. It had no case like this one, so this counts as unchecked.", "On 23 measured adiabatic ionisation energies of transition metals' compounds (small oxides, carbonyls, Cp compounds and three monofluorides), ωB97M-V is off by a mean of 0.22 eV (2.9%), which passes the limit of 5% that was set beforehand, as do its trends. It had no case like this one, so this counts as unchecked.", "On 36 measured adiabatic electron affinities of transition metals' compounds (mostly oxides and carbonyls, with only two halides), ωB97M-V is off by a mean of 0.20 eV (9.8%), which passes the limit of 12% that was set beforehand, as do its trends. It had no case like this one, so this counts as unchecked.", "On 14 measured vertical detachment energies (two thirds of them of metal halides' closed-shell anions), ωB97M-V is off by a mean of 0.13 eV (2.7%), but that is too few to judge. It gave no value for 1 more. Its mean signed error is -2.0%, and its largest is 0.22 eV. Its differences between related molecules are 17% off, and 5 of the 5 that are clearly not zero have the right sign. The other methods' mean errors are PBE0-D3(BJ) 11.1% on 14, r²SCAN-D4 15.0% on 14, B2GP-PLYP-D3(BJ) 5.4% on 14, CCSD(T) 1.2% on 14.", "On 16 measured thresholds of dissociative ionisation (of halomethanes, three hydrides and three carbonyls), ωB97M-V is off by a mean of 0.25 eV (2.1%), which passes the limit of 3% that was set beforehand, as do its trends. It had no case like this one, so this counts as unchecked.", "Vertical affinities and the other thresholds have no check of their own."], "check_of_the_search": "120 of these molecules, of up to 25 atoms, were drawn at random and calculated again from other starts, with twice the search. Of 63 main-group ones, 59 kept their ionisation energies and adiabatic affinity within 0.05 eV (about 0.5% of an ionisation energy), and in 1 a value changed by over 0.2 eV or only one search found the ion. Of 57 with a transition metal, 54 kept their ionisation energies and adiabatic affinity within 0.05 eV (about 0.5% of an ionisation energy), and in none a value changed by over 0.2 eV or only one search found the ion.", "check_in_a_second_code": "Psi4 1.11 repeated ωB97M-V's single points for 56 small molecules drawn at random, from its own first guess and with no search for the electronic state. Of 99 adiabatic ionisation energies and affinities, 88 agree within 0.02 eV (about 0.2% of an ionisation energy, or 1% of an affinity), and 9 differ by over 0.1 eV. In 8 of those Psi4's total energies are the higher, as they would be if it stopped in a higher state. The median difference is 0.3 meV. ", "doubts": ["Some of these results are doubtful; see the notes after them."], "ionisation": {"vertical_ionisation_energy": {"eV": {"ωB97M-V": 9.32, "PBE0-D3(BJ)": 9.04, "r²SCAN-D4": 8.71, "B2GP-PLYP-D3(BJ)": 10.08}, "agreement": "They agree on its sign, and span 1.37 eV (15% of ωB97M-V's).", "of_which_eV": {"spin–orbit": 0.0}}, "adiabatic_ionisation_energy": {"eV": {"ωB97M-V": 8.91, "PBE0-D3(BJ)": 8.64, "r²SCAN-D4": 8.38, "B2GP-PLYP-D3(BJ)": 9.6}, "agreement": "They agree on its sign, and span 1.22 eV (14% of ωB97M-V's).", "of_which_eV": {"zero-point": 0.01, "spin–orbit": 0.0}}, "the_ion's_relaxation_from_the_neutral's_structure_in_ωB97M-V_eV": -0.43, "the_orbital_that_is_emptied_in_ωB97M-V": {"percent_on": {"Cu 3d": 56, "O 2p": 34, "C 2p": 4}, "rms_radius_Å": 1.6, "without_that_electron_it_is_a": "doublet"}}, "attachment": {"vertical_electron_affinity": {"eV": {"ωB97M-V": 0.91, "PBE0-D3(BJ)": 0.99, "r²SCAN-D4": 1.26, "B2GP-PLYP-D3(BJ)": 0.85}, "agreement": "They agree on its sign, and span 0.41 eV (45% of ωB97M-V's).", "of_which_eV": {"spin–orbit": 0.01}}, "adiabatic_electron_affinity": {"eV": {"ωB97M-V": 1.5, "PBE0-D3(BJ)": 1.56, "r²SCAN-D4": 1.73, "B2GP-PLYP-D3(BJ)": 1.46}, "agreement": "They agree on its sign, and span 0.27 eV (18% of ωB97M-V's).", "of_which_eV": {"zero-point": 0.09, "spin–orbit": 0.0}}, "anion's_vertical_detachment_energy": {"eV": {"ωB97M-V": 1.91, "PBE0-D3(BJ)": 1.95, "r²SCAN-D4": 1.88, "B2GP-PLYP-D3(BJ)": 1.79}, "agreement": "They agree on its sign, and span 0.16 eV (8% of ωB97M-V's).", "of_which_eV": {"spin–orbit": 0.0}}, "the_ion's_relaxation_from_the_neutral's_structure_in_ωB97M-V_eV": -0.5, "the_extra_electron's_orbital_in_the_relaxed_anion_in_ωB97M-V": {"percent_on": {"C 2p": 59, "O 2p": 30, "F 2p": 4, "beyond the free atoms' filled and partly filled shells": 4}, "rms_radius_Å": 2.0, "without_that_electron_it_is_a": "singlet"}}, "breaking": {"a_threshold_is": "The least energy that an electron has to bring, for two parts at rest in their lowest forms. An ion can appear later than that, since no barrier or rate of breaking is calculated, and attachment happens only at the molecule's resonances, which aren't calculated either. A negative threshold means that the step gives out energy. To break a bond into neutrals or an ion pair, an electron usually has to excite the molecule first, which can take several eV more than the energy given. Only the breaks that are listed were calculated, and another, such as one within a ligand or the loss of H2 or HX, may need less.", "breaks": [{"parts": [{"species": "Cu", "name": "copper atom", "spins": {"Cu": "doublet", "Cu⁺": "singlet", "Cu⁻": "singlet"}, "in_ωB97M-V_eV": {"adiabatic ionisation energy": 7.7, "adiabatic electron affinity": 1.09}}, {"species": "hfac", "name": "the neutral radical of the hexafluoroacetylacetonato ligand", "spins": {"hfac": "doublet", "hfac⁺": "singlet", "hfac⁻": "singlet"}, "in_ωB97M-V_eV": {"adiabatic ionisation energy, to hfac⁺ (rearranged)": 9.98, "adiabatic electron affinity": 4.0}, "notes": ["hfac⁺ has 1 new C–O contact at a bonding distance (1.57 Å).", "In the search's def2-SVP, the lowest form with the neutral's bonds is a triplet 0.9 eV higher, which may not be a minimum.", "In ωB97M-V the form found of hfac⁺ lies 0.07 eV above CF3C(O)CHCO and CF3⁺, so it's at best metastable, and a loose complex of those would be lower."]}], "thresholds": [{"bond dissociation energy at 0 K": "Cu(hfac) → Cu + hfac", "eV": {"ωB97M-V": 3.77, "PBE0-D3(BJ)": 3.61, "r²SCAN-D4": 3.81, "B2GP-PLYP-D3(BJ)": 3.94}, "agreement": "They agree on its sign, and span 0.33 eV (9% of ωB97M-V's).", "of_which_eV": {"zero-point": -0.1, "spin–orbit": 0.0}}, {"dissociative ionisation": "e⁻ + Cu(hfac) → Cu⁺ + hfac + 2 e⁻", "eV": {"ωB97M-V": 11.47, "PBE0-D3(BJ)": 11.6, "r²SCAN-D4": 12.09, "B2GP-PLYP-D3(BJ)": 11.77}, "agreement": "They agree on its sign, and span 0.62 eV (5% of ωB97M-V's).", "of_which_eV": {"zero-point": -0.1, "spin–orbit": 0.0}, "dissociation_energy_of_Cu(hfac)⁺_into_these_in_ωB97M-V_eV": 2.56}, {"dissociative ionisation": "e⁻ + Cu(hfac) → Cu + hfac⁺ (rearranged) + 2 e⁻", "eV": {"ωB97M-V": 13.75, "PBE0-D3(BJ)": 13.65, "r²SCAN-D4": 13.88, "B2GP-PLYP-D3(BJ)": 13.9}, "agreement": "They agree on its sign, and span 0.25 eV (2% of ωB97M-V's).", "of_which_eV": {"zero-point": -0.06, "spin–orbit": 0.0}, "dissociation_energy_of_Cu(hfac)⁺_into_these_in_ωB97M-V_eV": 4.85}, {"dissociative attachment": "e⁻ + Cu(hfac) → Cu⁻ + hfac", "eV": {"ωB97M-V": 2.68, "PBE0-D3(BJ)": 2.52, "r²SCAN-D4": 2.57, "B2GP-PLYP-D3(BJ)": 2.88}, "agreement": "They agree on its sign, and span 0.36 eV (13% of ωB97M-V's).", "of_which_eV": {"zero-point": -0.1, "spin–orbit": 0.0}, "dissociation_energy_of_Cu(hfac)⁻_into_these_in_ωB97M-V_eV": 4.18}, {"dissociative attachment": "e⁻ + Cu(hfac) → Cu + hfac⁻", "eV": {"ωB97M-V": -0.23, "PBE0-D3(BJ)": -0.38, "r²SCAN-D4": -0.2, "B2GP-PLYP-D3(BJ)": -0.23}, "agreement": "They agree on its sign, and span 0.18 eV (78% of ωB97M-V's).", "of_which_eV": {"zero-point": -0.09, "spin–orbit": 0.0}, "dissociation_energy_of_Cu(hfac)⁻_into_these_in_ωB97M-V_eV": 1.27}, {"ion pair": "e⁻ + Cu(hfac) → Cu⁺ + hfac⁻ + e⁻", "eV": {"ωB97M-V": 7.46, "PBE0-D3(BJ)": 7.61, "r²SCAN-D4": 8.07, "B2GP-PLYP-D3(BJ)": 7.6}, "agreement": "They agree on its sign, and span 0.61 eV (8% of ωB97M-V's).", "of_which_eV": {"zero-point": -0.09, "spin–orbit": 0.0}}]}], "notes": ["In ωB97M-V the lowest dissociative ionisation here is e⁻ + Cu(hfac) → Cu⁺ + hfac + 2 e⁻, at 11.47 eV. It's the lowest in the other methods too.", "In ωB97M-V the lowest dissociative attachment here is e⁻ + Cu(hfac) → Cu + hfac⁻, at -0.23 eV. It's the lowest in the other methods too."]}, "structures": [{"species": "Cu(hfac)", "spin": "singlet", "in_ωB97X-D3(BJ)": {"parts": [{"part": "Cu", "count": 1, "Hirshfeld_charge_e": 0.47}, {"part": "hfac", "count": 1, "distances_Å": {"Cu–O": [1.938, 1.938]}, "Hirshfeld_charge_e": -0.47}], "angles_degrees": {"O–Cu–O": [106]}, "zero_point_energy_eV": 1.845, "atoms_Å": "Cu 0.000 0.000 0.000; F -3.044 2.154 3.500; C -1.851 1.552 3.366; F -1.841 0.479 4.173; F -0.911 2.407 3.795; C -1.546 1.113 1.910; O -0.406 0.586 1.802; C -2.540 1.335 0.938; C -2.474 0.989 -0.426; C -3.708 1.304 -1.310; F -4.222 0.160 -1.790; F -3.345 2.068 -2.351; F -4.684 1.947 -0.650; O -1.551 0.433 -1.079; H -3.454 1.816 1.275"}}, {"species": "Cu(hfac)⁺", "spin": "doublet", "⟨S²⟩_in_ωB97M-V": 0.75, "spins_relaxed": ["doublet", "quartet"], "starts_relaxed": {"by the learned potential": 18, "by DFT": 4}, "in_ωB97X-D3(BJ)": {"parts": [{"part": "Cu", "count": 1, "Hirshfeld_charge_e": 0.93, "Hirshfeld_spin": 0.57}, {"part": "hfac", "count": 1, "distances_Å": {"Cu–O": [1.82, 1.82]}, "Hirshfeld_charge_e": 0.08, "Hirshfeld_spin": 0.43}], "angles_degrees": {"O–Cu–O": [101]}, "zero_point_energy_eV": 1.853, "atoms_Å": "Cu 0.000 0.000 0.000; F -2.933 2.164 3.560; C -1.770 1.548 3.374; F -1.724 0.449 4.124; F -0.775 2.365 3.713; C -1.594 1.137 1.884; O -0.465 0.584 1.660; C -2.613 1.376 0.960; C -2.493 1.010 -0.382; C -3.657 1.281 -1.379; F -4.085 0.114 -1.856; F -3.199 2.034 -2.377; F -4.660 1.908 -0.773; O -1.496 0.439 -0.940; H -3.529 1.860 1.296"}}, {"species": "Cu(hfac)⁻", "spin": "doublet", "⟨S²⟩_in_ωB97M-V": 0.79, "starts_relaxed": {"by the learned potential": 14, "by DFT": 3}, "in_ωB97X-D3(BJ)": {"parts": [{"part": "Cu", "count": 1, "Hirshfeld_charge_e": 0.35, "Hirshfeld_spin": 0.02}, {"part": "hfac", "count": 1, "distances_Å": {"Cu–O": [1.891, 1.891]}, "Hirshfeld_charge_e": -1.35, "Hirshfeld_spin": 0.98}], "angles_degrees": {"O–Cu–O": [121]}, "zero_point_energy_eV": 1.755, "atoms_Å": "Cu 0.000 0.000 0.000; F -2.926 2.071 3.426; C -1.704 1.495 3.284; F -1.673 0.468 4.182; F -0.808 2.406 3.764; C -1.381 1.047 1.880; O -0.170 0.498 1.817; C -2.342 1.246 0.866; C -2.328 0.926 -0.509; C -3.537 1.266 -1.345; F -4.124 0.161 -1.894; F -3.231 2.063 -2.408; F -4.526 1.910 -0.673; O -1.389 0.332 -1.240; H -3.257 1.733 1.204"}}], "notes_on_the_results": {"doubts": ["The double hybrid lies 0.76 eV outside the other functionals' range for the vertical ionisation energy (and over 0.6 eV for the adiabatic ionisation energy). Either side may be wrong, as where one determinant describes a species badly."]}, "run_times": ["ωB97X-D3(BJ) relaxations of a neutral species, with its vibrations, and its single points in four functionals and with spin–orbit coupling, and its ions at that structure, its Hartree–Fock orbitals and its dipole in small fields, in PySCF, 2 runs (14 to 15 atoms): 1,378 to 1,497 s each on 16 vCPUs (AMD EPYC).", "search over the ions' shapes, conformers and spins, with the learned potential OrbMol-v2, 2 runs (14 to 15 atoms): 43 to 116 s each on 4 vCPUs (AMD EPYC).", "ωB97X-D3(BJ) relaxations of a cation, with its vibrations, and its single points in four functionals and with spin–orbit coupling, in PySCF, 2 runs (14 to 15 atoms): 1,197 to 2,640 s each on 16 vCPUs (AMD EPYC).", "ωB97X-D3(BJ) relaxations of an anion, with its vibrations, and its single points in four functionals and with spin–orbit coupling, in PySCF, 2 runs (14 to 15 atoms): 806 to 2,122 s each on 16 vCPUs (AMD EPYC).", "ωB97X-D3(BJ) relaxations of a neutral species, with its vibrations, and its single points in four functionals and with spin–orbit coupling, and its ions at that structure, its Hartree–Fock orbitals and its dipole in small fields, in PySCF (1 atoms): 34 s on 4 vCPUs (AMD EPYC).", "ωB97X-D3(BJ) relaxations of a cation, with its vibrations, and its single points in four functionals and with spin–orbit coupling, in PySCF (1 atoms): 14 s on 4 vCPUs (AMD EPYC).", "ωB97X-D3(BJ) relaxations of an anion, with its vibrations, and its single points in four functionals and with spin–orbit coupling, in PySCF (1 atoms): 33 s on 4 vCPUs (AMD EPYC)."]}